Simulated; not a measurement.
{"formula": "C10H14O3S2", "space_group": "P2_1", "property": "electric field gradients and quadrupole couplings", "method": {"name": "r²SCAN+rVV10", "program": "dft", "known_error": "In our tests on 74 crystals, 83 quadrupole couplings of various elements lay typically 10% from the measured ones, and within 25% four times in five, though small ones can be far off."}, "notes": ["The gradients are for atoms at rest. Vzz is the tensor's principal value of largest size. A coupling is the size of eQVzz/h, for the isotope's tabulated quadrupole moment Q (Stone, IAEA, INDC(NDS)-0833, 2021). A site's number counts its element's sites in the structure's order.", "Our tests had no ²H. Where water or a CH₃, NH₃ or NH₄ group turns, a measured coupling is an average, and can be far smaller.", "The remaining notes are on the crystal's structure and ground state.", "In a crystal of molecules, the gap in r²SCAN+rVV10 was typically 35 to 45% narrower than by G₀W₀ in our tests."], "caution": "Some of these results are doubtful; see the notes after them.", "structure": {"cell": {"a": 5.151, "b": 9.799, "c": 10.791, "beta": 95.98}, "sites": [["C", "2a", 0.0216, 0, 0.1051], ["C", "2a", 0.1079, 0.9138, 0.2189], ["C", "2a", 0.0818, 0.7215, 0.7453], ["C", "2a", 0.2239, 0.9969, 0.3294], ["C", "2a", 0.2616, 0.8356, 0.7198], ["C", "2a", 0.2731, 0.9589, 0.8058], ["C", "2a", 0.3475, 0.0864, 0.737], ["C", "2a", 0.3902, 0.4393, 0.3864], ["C", "2a", 0.4221, 0.5616, 0.3347], ["C", "2a", 0.4305, 0.8285, 0.6325], ["H", "2a", 0.0968, 0.2602, 0.2195], ["H", "2a", 0.0583, 0.436, 0.9726], ["H", "2a", 0.0558, 0.3521, 0.7568], ["H", "2a", 0.0812, 0.9768, 0.8386], ["H", "2a", 0.178, 0.0634, 0.0745], ["H", "2a", 0.1806, 0.1095, 0.6675], ["H", "2a", 0.2574, 0.8434, 0.1926], ["H", "2a", 0.2357, 0.4207, 0.4453], ["H", "2a", 0.2847, 0.9309, 0.4086], ["H", "2a", 0.2949, 0.6474, 0.3486], ["H", "2a", 0.3957, 0.054, 0.3076], ["H", "2a", 0.4102, 0.8597, 0.9543], ["H", "2a", 0.4398, 0.7379, 0.5752], ["H", "2a", 0.5073, 0.1786, 0.8867], ["O", "2a", 0.2521, 0.7075, 0.9877], ["O", "2a", 0.3768, 0.2001, 0.8168], ["O", "2a", 0.4661, 0.9396, 0.9094], ["S", "2a", 0.0049, 0.6139, 0.6105], ["S", "2a", 0.243, 0.6154, 0.874]], "relaxed_in": "r²SCAN+rVV10", "starting_structure": "a measured one from the Crystallography Open Database"}, "values": {"sites": {"C1": {"Vzz_1e21_V_per_m2": 2.4, "asymmetry": 0.24}, "C2": {"Vzz_1e21_V_per_m2": -1.31, "asymmetry": 0.98}, "C3": {"Vzz_1e21_V_per_m2": -1.96, "asymmetry": 0.82}, "C4": {"Vzz_1e21_V_per_m2": 2.74, "asymmetry": 0.14}, "C5": {"Vzz_1e21_V_per_m2": -2.02, "asymmetry": 0.88}, "C6": {"Vzz_1e21_V_per_m2": 3.29, "asymmetry": 0.36}, "C7": {"Vzz_1e21_V_per_m2": 2.93, "asymmetry": 0.19}, "C8": {"Vzz_1e21_V_per_m2": 2.48, "asymmetry": 0.57}, "C9": {"Vzz_1e21_V_per_m2": 3.03, "asymmetry": 0.54}, "C10": {"Vzz_1e21_V_per_m2": 2.95, "asymmetry": 0.28}, "H1": {"Vzz_1e21_V_per_m2": 2.57, "asymmetry": 0.01, "isotope": "2H", "quadrupole_coupling_size_MHz": 0.177, "highest_NQR_line_MHz": 0.134}, "H2": {"Vzz_1e21_V_per_m2": 2.69, "asymmetry": 0.02, "isotope": "2H", "quadrupole_coupling_size_MHz": 0.186, "highest_NQR_line_MHz": 0.14}, "H3": {"Vzz_1e21_V_per_m2": 2.65, "asymmetry": 0.04, "isotope": "2H", "quadrupole_coupling_size_MHz": 0.183, "highest_NQR_line_MHz": 0.139}, "H4": {"Vzz_1e21_V_per_m2": 2.57, "asymmetry": 0.04, "isotope": "2H", "quadrupole_coupling_size_MHz": 0.178, "highest_NQR_line_MHz": 0.135}, "H5": {"Vzz_1e21_V_per_m2": 2.67, "asymmetry": 0.02, "isotope": "2H", "quadrupole_coupling_size_MHz": 0.184, "highest_NQR_line_MHz": 0.139}, "H6": {"Vzz_1e21_V_per_m2": 2.55, "asymmetry": 0.06, "isotope": "2H", "quadrupole_coupling_size_MHz": 0.177, "highest_NQR_line_MHz": 0.135}, "H7": {"Vzz_1e21_V_per_m2": 2.65, "asymmetry": 0.04, "isotope": "2H", "quadrupole_coupling_size_MHz": 0.183, "highest_NQR_line_MHz": 0.139}, "H8": {"Vzz_1e21_V_per_m2": 2.87, "asymmetry": 0.07, "isotope": "2H", "quadrupole_coupling_size_MHz": 0.198, "highest_NQR_line_MHz": 0.152}, "H9": {"Vzz_1e21_V_per_m2": 2.76, "asymmetry": 0.04, "isotope": "2H", "quadrupole_coupling_size_MHz": 0.191, "highest_NQR_line_MHz": 0.145}, "H10": {"Vzz_1e21_V_per_m2": 2.89, "asymmetry": 0.05, "isotope": "2H", "quadrupole_coupling_size_MHz": 0.2, "highest_NQR_line_MHz": 0.152}, "H11": {"Vzz_1e21_V_per_m2": 2.71, "asymmetry": 0.03, "isotope": "2H", "quadrupole_coupling_size_MHz": 0.188, "highest_NQR_line_MHz": 0.142}, "H12": {"Vzz_1e21_V_per_m2": 3.4, "asymmetry": 0.16, "isotope": "2H", "quadrupole_coupling_size_MHz": 0.235, "highest_NQR_line_MHz": 0.185}, "H13": {"Vzz_1e21_V_per_m2": 2.8, "asymmetry": 0.06, "isotope": "2H", "quadrupole_coupling_size_MHz": 0.193, "highest_NQR_line_MHz": 0.148}, "H14": {"Vzz_1e21_V_per_m2": 3.42, "asymmetry": 0.15, "isotope": "2H", "quadrupole_coupling_size_MHz": 0.236, "highest_NQR_line_MHz": 0.186}, "O1": {"Vzz_1e21_V_per_m2": 16.3, "asymmetry": 0.25, "Vzz_axis": "towards a neighbouring S", "isotope": "17O", "quadrupole_coupling_size_MHz": 10.1, "highest_NQR_line_MHz": 2.98}, "O2": {"Vzz_1e21_V_per_m2": -16.5, "asymmetry": 0.98, "isotope": "17O", "quadrupole_coupling_size_MHz": 10.2, "highest_NQR_line_MHz": 2.71}, "O3": {"Vzz_1e21_V_per_m2": -16.3, "asymmetry": 0.94, "Vzz_axis": "at 90° to the line to its nearest atom, an H", "isotope": "17O", "quadrupole_coupling_size_MHz": 10.1, "highest_NQR_line_MHz": 2.69}, "S1": {"Vzz_1e21_V_per_m2": -25.8, "asymmetry": 0.67, "isotope": "33S", "quadrupole_coupling_size_MHz": 43.3, "highest_NQR_line_MHz": 23.2}, "S2": {"Vzz_1e21_V_per_m2": -18.4, "asymmetry": 0.43, "isotope": "33S", "quadrupole_coupling_size_MHz": 31.0, "highest_NQR_line_MHz": 15.9}}}, "ground_state": {"method": "r²SCAN+rVV10", "program": "dft", "energy_above_hull_meV_per_atom": 211, "magnetic_order": "none"}, "notes_on_the_results": {"notes": ["By Löwdin's projections, O1's p orbital along the axis of Vzz holds 1.36 electrons, and the two across it 1.80 each on average; O2's p orbital along the axis of Vzz holds 1.92 electrons, and the two across it 1.50 each on average; O3's p orbital along the axis of Vzz holds 1.92 electrons, and the two across it 1.50 each on average. These counts move charge from anions to cations, so they compare only between sites with like neighbours, and to about 0.03 electron. In our tests such counts followed large changes of a gradient, but not always those of about 10%.", "Where the asymmetry is near 1, Vzz's sign and axis say little.", "The remaining notes are on the crystal's structure and ground state.", "Its volume ends 6% smaller than in the measured structure from which it began. The calculation leaves out thermal and zero-point expansion."]}, "run_times": {"this_property": ["r²SCAN+rVV10 single point with electric field gradients (58 atoms, 72 k-points): 25 s on 16 vCPUs (AMD EPYC).", "r²SCAN+rVV10 single point (58 atoms, 72 k-points): 34 s on 16 vCPUs (AMD EPYC).", "Together these used 16 vCPU-minutes."]}}